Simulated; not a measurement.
{"formula": "Fe5Sn(PO4)6", "space_group": "R3", "property": "electric field gradients and quadrupole couplings", "method": {"name": "r²SCAN+U (U = 2.5 eV on Fe)", "program": "dft", "known_error": "In our tests on 74 crystals, none a known magnet or with a U, 83 quadrupole couplings lay typically 10% from the measured ones, but small ones can be far off, and in four salts with nearly degenerate d orbitals Fe's Mössbauer splittings were mostly 1.6 to 3 times too large."}, "notes": ["The gradients are for atoms at rest. Vzz is the tensor's principal value of largest size. A coupling is the size of eQVzz/h, for the isotope's tabulated quadrupole moment Q (Stone, IAEA, INDC(NDS)-0833, 2021). A site's number counts its element's sites in the structure's order.", "Spin–orbit coupling is left out, which can move the gradients at and beside Sn. In our tests it moved some heavy elements' by next to nothing, and Bi's in Bi₂Se₃ by over half.", "The remaining notes are on the crystal's structure and ground state.", "In our tests on oxides, the gap in r²SCAN with a U missed measured ones by 0.5 eV on average, and was about as often too wide as too narrow.", "r²SCAN+U can choose the wrong magnetic order, or give one to a crystal that really has none."], "caution": "Some of these results are doubtful; see the notes after them.", "structure": {"cell": {"a": 8.611, "c": 20.497}, "sites": [["Fe", "3a", 0, 0, 0], ["Fe", "3a", 0, 0, 0.1395], ["Fe", "3a", 0, 0, 0.3479], ["Fe", "3a", 0, 0, 0.4948], ["Fe", "3a", 0, 0, 0.6421], ["Sn", "3a", 0, 0, 0.8535], ["P", "9b", 0.0055, 0.7081, 0.2438], ["P", "9b", 0.0365, 0.366, 0.4128], ["O", "9b", 0.0026, 0.2053, 0.809], ["O", "9b", 0.0104, 0.8273, 0.9212], ["O", "9b", 0.0157, 0.1768, 0.4225], ["O", "9b", 0.0152, 0.8106, 0.3051], ["O", "9b", 0.1391, 0.6746, 0.8494], ["O", "9b", 0.1453, 0.4647, 0.3534], ["O", "9b", 0.1608, 0.4843, 0.7377], ["O", "9b", 0.172, 0.6836, 0.2342]], "relaxed_in": "r²SCAN+U (U = 2.5 eV on Fe)", "starting_structure": "a calculated one from the Materials Project"}, "values": {"sites": {"Fe1": {"Vzz_1e21_V_per_m2": 20.4, "asymmetry": 0.83}, "Fe2": {"Vzz_1e21_V_per_m2": 2.05, "asymmetry": 0.19}, "Fe3": {"Vzz_1e21_V_per_m2": 1.43, "asymmetry": 0.33}, "Fe4": {"Vzz_1e21_V_per_m2": -2.85, "asymmetry": 0.07}, "Fe5": {"Vzz_1e21_V_per_m2": 1.02, "asymmetry": 0.35}, "Sn": {"Vzz_1e21_V_per_m2": 2.61, "asymmetry": 0.18}, "P1": {"Vzz_1e21_V_per_m2": 2.09, "asymmetry": 0.54}, "P2": {"Vzz_1e21_V_per_m2": 1.8, "asymmetry": 0.33}, "O1": {"Vzz_1e21_V_per_m2": 12.4, "asymmetry": 0.22, "isotope": "17O", "quadrupole_coupling_size_MHz": 7.68, "highest_NQR_line_MHz": 2.28}, "O2": {"Vzz_1e21_V_per_m2": 10.3, "asymmetry": 0.83, "Vzz_axis": "at right angles to c (towards a neighbouring P)", "isotope": "17O", "quadrupole_coupling_size_MHz": 6.38, "highest_NQR_line_MHz": 1.73}, "O3": {"Vzz_1e21_V_per_m2": 9.8, "asymmetry": 0.81, "Vzz_axis": "towards a neighbouring P", "isotope": "17O", "quadrupole_coupling_size_MHz": 6.06, "highest_NQR_line_MHz": 1.66}, "O4": {"Vzz_1e21_V_per_m2": 10.5, "asymmetry": 0.09, "Vzz_axis": "towards a neighbouring P", "isotope": "17O", "quadrupole_coupling_size_MHz": 6.5, "highest_NQR_line_MHz": 1.95}, "O5": {"Vzz_1e21_V_per_m2": 10.1, "asymmetry": 0.14, "Vzz_axis": "towards a neighbouring P", "isotope": "17O", "quadrupole_coupling_size_MHz": 6.24, "highest_NQR_line_MHz": 1.87}, "O6": {"Vzz_1e21_V_per_m2": 10.7, "asymmetry": 0.09, "Vzz_axis": "towards a neighbouring P", "isotope": "17O", "quadrupole_coupling_size_MHz": 6.6, "highest_NQR_line_MHz": 1.98}, "O7": {"Vzz_1e21_V_per_m2": 9.88, "asymmetry": 0.6, "Vzz_axis": "towards a neighbouring P", "isotope": "17O", "quadrupole_coupling_size_MHz": 6.12, "highest_NQR_line_MHz": 1.73}, "O8": {"Vzz_1e21_V_per_m2": 9.76, "asymmetry": 0.8, "Vzz_axis": "towards a neighbouring P", "isotope": "17O", "quadrupole_coupling_size_MHz": 6.04, "highest_NQR_line_MHz": 1.65}}}, "ground_state": {"method": "r²SCAN+U", "program": "dft", "energy_above_hull_meV_per_atom": 30, "magnetic_order": "ferrimagnetic"}, "notes_on_the_results": {"notes": ["By Löwdin's projections, O1's p orbital along the axis of Vzz holds 1.52 electrons, and the two across it 1.82 each on average; O4's p orbital along the axis of Vzz holds 1.57 electrons, and the two across it 1.80 each on average; O6's p orbital along the axis of Vzz holds 1.57 electrons, and the two across it 1.80 each on average. These counts move charge from anions to cations, so they compare only between sites with like neighbours, and to about 0.03 electron. In our tests such counts followed large changes of a gradient, but not always those of about 10%.", "The gradients are those of the magnetic state, whose order, uneven filling of the orbitals or slight distortion can give a site a gradient or an asymmetry that the structure's symmetry forbids. Where it makes a site's atoms differ, the largest is given. Vzz runs from +2.03 to +2.09 at P1 and from +1.74 to +1.80 at P2. An NQR line leaves out the hyperfine field of that order, which would split it.", "Where the asymmetry is near 1, Vzz's sign and axis say little.", "The remaining notes are on the crystal's structure and ground state.", "The electrons with a U may settle in several states, and this is the lowest that a search found in this cell."]}, "run_times": {"this_property": ["r²SCAN+U single point with electric field gradients (36 atoms, 108 k-points, spin-polarised): 4.2 min on 16 vCPUs (AMD EPYC).", "r²SCAN+U single point (36 atoms, 108 k-points, spin-polarised): 5.1 min on 16 vCPUs (AMD EPYC).", "Together these used 2.5 vCPU-hours."]}}